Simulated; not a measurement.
{"material": "MgY on 4H-SiC(000-1)", "family": "contacts to silicon carbide", "design": {"semiconductor": "4H-SiC", "face": "(000-1)", "contact": "MgY"}, "name": "MgY on 4H-SiC(000-1)", "semiconductor": "4H-SiC", "semiconductor_face": "(000-1)", "contact": "MgY", "contact_structure": "relaxed from COD 1539461", "contact_space_group": "Pm-3m", "spin": "none, so any magnetic order is left out", "terminating_element": null, "segregated_element": null, "method": "Periodic cells of alternating semiconductor and contact, each with two interfaces and its own orientation of the contact, which takes the strain. The learned potential PET-MAD chose each cell's endings and arrangement. Our DFT code then relaxed all but the semiconductor's middle in r²SCAN (PAW, 480 eV). A barrier joins r²SCAN's Fermi level to the bulk's HSE06 band edges through the electrostatic potential in that middle, with spin–orbit coupling in the valence edge. It is the named face's, and the interface energy is the mean of that face's and the opposite one's. The interface energy is against the bulk semiconductor and the strained contact, whose strain energy is the learned potential's, at the chemical potentials given, which are in the middle of any range that is left free, and against the pure element for any added atoms. That with no reservoir has each cell at the potentials that favour it least, of those that the two crystals allow. A relaxation has settled once its forces are under 0.12 eV/Å and the next step promises under 0.03 eV, or once they are under 0.35 eV/Å and two steps have gained under 0.03 eV.", "check_against_measurements": {"summary": "This method failed its comparison with measurements on such contacts. Against 8 published barriers of cleanly laid or reacted contacts on bare 6H-SiC, it was 0.39 eV off (root mean square), and 0.18 eV too high on average. Seven more, on oxygen-covered 3C-SiC, were 0.71 eV too low. Over all 15, the difference between two contacts was 0.51 eV off, which is worse than the 0.41 eV of predicting none, and had the right sign in only 12 of 23 pairs that differ by 0.2 eV or more. Most compounds, and interface energies, are unchecked. The calculated gaps are 0.11 to 0.14 eV under the measured ones in Hara's thesis (Kyoto University). So these values are this method's, and aren't known to be a real contact's.", "properties": {}}, "notes": ["on this polar face the barrier is rough, as the potential's slope in the semiconductor's middle is followed in a straight line to the face", "every interface is clean and at 0 K; the search lets the outer 3 to 4 Å of each crystal mix, which for a reactive metal can take up most or all of the contact, as that may be only 11 Å thick", "the search is short and can miss the lowest arrangement, and the barriers have no image lowering or band bending", "the k-mesh is shifted to leave out the zone's centre, so states at a band's very edge aren't sampled; a negative barrier means that the Fermi level lies in the band, and its size is rough", "VASP supplied the band edges' small steps from the k-mesh to the true extrema, and the spin–orbit shift", "the search could add or remove outer atoms, so the element that meets the contact needn't be the one that usually ends this face"], "electron_barrier_eV": 1.79, "hole_barrier_eV": 1.35, "hse06_band_gap_eV": 3.14, "interface_energy_J_per_m2": 0.84, "interface_energy_with_no_reservoir_J_per_m2": 0.99, "values_are": "means over the cells", "cells_without_a_result": 0, "barrier_standard_error_eV": 0.31, "barrier_standard_error_is": "from these cells' scatter", "chemical_potentials_against_the_elements_eV": {"Si": -0.36, "C": -0.36, "Mg": -0.13, "Y": -0.13}, "cells": [{"contact_face": "(100)", "contact_strains_percent": [-1.3, -5.0], "area_angstrom2": 41.0, "formula": "C41Mg9Si40Y12", "electron_barrier_eV": 1.48, "hole_barrier_eV": 1.66, "interface_energy_J_per_m2": 0.71, "rough_electron_barrier_at_the_opposite_face_eV": 1.49, "k_mesh": [6, 4, 1], "largest_force_eV_per_angstrom": 0.067, "relaxation_settled": true, "thickest_mixed_layer_angstrom": 0.0, "contact_atoms": 21, "contact_atoms_over_3.6_angstrom_from_the_semiconductors": 14, "structure_from_the_learned_potential": {"lattice_angstrom": [[4.614, 2.664, 0.0], [-6.152, 5.327, 0.0], [-4.118, 1.182, 34.749]], "species": ["Mg", "Mg", "Mg", "Y", "Y", "C", "Y", "Si", "Si", "Si", "C", "Si", "C", "C", "C", "C", "Si", "Si", "Si", "Si", "Si", "Si", "C", "C", "C", "C", "C", "Si", "Si", "Si", "Si", "Si", "C", "C", "C", "C", "C", "Si", "Si", "Si", "Si", "Si", "C", "C", "C", "C", "C", "Si", "Si", "Si", "Si", "Si", "C", "C", "C", "C", "C", "Si", "Si", "Si", "Si", "Si", "C", "C", "C", "C", "C", "Si", "Si", "Si", "Si", "Si", "C", "C", "C", "C", "C", "Si", "Si", "Si", "Si", "Si", "C", "C", "C", "C", "C", "Y", "Y", "Y", "Mg", "Mg", "Mg", "Y", "Y", "Y", "Mg", "Mg", "Mg", "Y", "Y", "Y"], "cartesian_positions_angstrom": [[-4.839, 4.851, -12.386], [-1.297, 4.038, -12.389], [2.487, 3.214, -12.263], [-2.76, 6.348, -10.255], [0.135, 1.854, -10.248], [2.704, 3.339, -9.953], [1.034, 5.09, -10.249], [2.964, 3.489, -8.065], [-4.609, 6.141, -7.904], [-1.422, 6.176, -7.807], [-0.044, 1.752, -7.412], [-0.066, 3.595, -7.901], [-3.062, 7.074, -7.323], [-4.603, 4.458, -7.133], [1.516, 4.47, -7.327], [-1.518, 4.445, -7.13], [-3.053, 3.676, -7.808], [-0.009, 1.773, -5.422], [-4.612, 4.448, -5.288], [-3.071, 7.1, -5.387], [1.535, 4.449, -5.386], [-1.531, 4.439, -5.287], [1.532, 0.91, -4.737], [-3.075, 3.544, -4.701], [-1.546, 6.223, -4.7], [3.077, 3.554, -4.77], [0.015, 3.538, -4.738], [1.538, 0.888, -2.832], [-3.076, 3.552, -2.832], [-1.538, 6.215, -2.832], [3.076, 3.552, -2.832], [0.0, 3.552, -2.832], [-3.076, 5.327, -2.209], [-1.538, 2.664, -2.209], [0.0, 5.327, -2.209], [0.0, 0.0, -2.209], [1.538, 2.664, -2.209], [-3.076, 5.327, -0.315], [-1.538, 2.664, -0.315], [0.0, 5.327, -0.315], [0.0, 0.0, -0.315], [1.538, 2.664, -0.315], [1.538, 0.888, 0.315], [-3.076, 3.552, 0.315], [-1.538, 6.215, 0.315], [3.076, 3.552, 0.315], [0.0, 3.552, 0.315], [1.538, 0.888, 2.203], [-3.076, 3.552, 2.203], [-1.538, 6.215, 2.203], [3.076, 3.552, 2.203], [0.0, 3.552, 2.203], [0.0, 1.776, 2.826], [-4.614, 4.44, 2.826], [-3.076, 7.103, 2.826], [1.538, 4.44, 2.826], [-1.538, 4.44, 2.826], [-0.001, 1.771, 4.723], [-4.614, 4.442, 4.724], [-3.08, 7.104, 4.723], [1.541, 4.438, 4.724], [-1.535, 4.44, 4.721], [1.535, 0.889, 5.364], [-3.073, 3.553, 5.351], [-1.542, 6.219, 5.349], [3.076, 3.548, 5.364], [0.002, 3.545, 5.349], [-1.549, 6.223, 7.233], [0.004, 3.536, 7.233], [-3.074, 3.55, 7.235], [3.082, 3.542, 7.259], [1.534, 0.894, 7.259], [-0.012, 5.318, 7.806], [-1.534, 2.655, 7.864], [-3.08, 5.33, 7.866], [-6.144, 5.323, 7.89], [1.541, 2.668, 7.89], [-0.047, 5.298, 9.67], [-1.578, 2.673, 9.763], [-3.084, 5.284, 9.767], [-6.101, 5.317, 9.814], [1.555, 2.709, 9.813], [-3.126, 3.519, 10.341], [-0.02, 3.582, 10.425], [-1.518, 6.181, 10.428], [3.116, 3.539, 10.467], [1.55, 0.925, 10.468], [-3.004, 6.732, 12.235], [-0.297, 2.034, 12.239], [0.413, 5.582, 12.362], [-1.826, 4.285, 14.428], [1.874, 3.488, 14.46], [-5.278, 5.224, 14.464], [0.546, 5.656, 16.449], [-0.45, 2.122, 16.413], [-3.012, 6.56, 16.413], [-1.735, 4.336, 18.368], [1.852, 3.433, 18.405], [-5.337, 5.23, 18.406], [0.599, 5.684, 20.394], [-0.492, 2.131, 20.37], [-3.026, 6.519, 20.369]]}, "structure_relaxed_in_r2scan": {"lattice_angstrom": [[4.614, 2.664, 0.0], [-6.152, 5.327, 0.0], [-4.118, 1.182, 34.75]], "species": ["Mg", "Mg", "Mg", "Y", "Y", "C", "Y", "Si", "Si", "Si", "C", "Si", "C", "C", "C", "C", "Si", "Si", "Si", "Si", "Si", "Si", "C", "C", "C", "C", "C", "Si", "Si", "Si", "Si", "Si", "C", "C", "C", "C", "C", "Si", "Si", "Si", "Si", "Si", "C", "C", "C", "C", "C", "Si", "Si", "Si", "Si", "Si", "C", "C", "C", "C", "C", "Si", "Si", "Si", "Si", "Si", "C", "C", "C", "C", "C", "Si", "Si", "Si", "Si", "Si", "C", "C", "C", "C", "C", "Si", "Si", "Si", "Si", "Si", "C", "C", "C", "C", "C", "Y", "Y", "Y", "Mg", "Mg", "Mg", "Y", "Y", "Y", "Mg", "Mg", "Mg", "Y", "Y", "Y"], "cartesian_positions_angstrom": [[-4.848, 4.821, -12.406], [-1.353, 4.042, -12.398], [2.51, 3.232, -12.244], [-2.804, 6.332, -10.195], [0.108, 1.841, -10.215], [2.698, 3.336, -9.93], [0.997, 5.068, -10.191], [2.96, 3.485, -8.037], [-4.609, 6.14, -7.904], [-1.389, 6.187, -7.847], [-0.039, 1.753, -7.398], [-0.063, 3.592, -7.903], [-3.057, 7.071, -7.315], [-4.581, 4.457, -7.134], [1.519, 4.472, -7.315], [-1.506, 4.459, -7.134], [-3.026, 3.694, -7.844], [-0.01, 1.771, -5.415], [-4.609, 4.446, -5.294], [-3.072, 7.094, -5.387], [1.531, 4.449, -5.387], [-1.53, 4.442, -5.294], [1.533, 0.906, -4.731], [-3.074, 3.543, -4.697], [-1.545, 6.222, -4.697], [3.074, 3.551, -4.766], [0.012, 3.539, -4.731], [1.538, 0.888, -2.832], [-3.076, 3.552, -2.832], [-1.538, 6.215, -2.832], [3.076, 3.552, -2.832], [0.0, 3.552, -2.832], [-3.076, 5.327, -2.209], [-1.538, 2.664, -2.209], [0.0, 5.327, -2.209], [0.0, 0.0, -2.209], [1.538, 2.664, -2.209], [-3.076, 5.327, -0.315], [-1.538, 2.664, -0.315], [0.0, 5.327, -0.315], [0.0, 0.0, -0.315], [1.538, 2.664, -0.315], [1.538, 0.888, 0.315], [-3.076, 3.552, 0.315], [-1.538, 6.215, 0.315], [3.076, 3.552, 0.315], [0.0, 3.552, 0.315], [1.538, 0.888, 2.203], [-3.076, 3.552, 2.203], [-1.538, 6.215, 2.203], [3.076, 3.552, 2.203], [0.0, 3.552, 2.203], [0.0, 1.776, 2.826], [-4.614, 4.44, 2.826], [-3.076, 7.103, 2.826], [1.538, 4.44, 2.826], [-1.538, 4.44, 2.826], [0.001, 1.773, 4.72], [-4.613, 4.443, 4.722], [-3.078, 7.105, 4.72], [1.542, 4.438, 4.722], [-1.535, 4.441, 4.719], [1.538, 0.89, 5.358], [-3.071, 3.554, 5.35], [-1.541, 6.22, 5.346], [3.079, 3.55, 5.358], [0.002, 3.547, 5.346], [-1.547, 6.224, 7.23], [0.004, 3.539, 7.23], [-3.07, 3.555, 7.236], [3.082, 3.548, 7.252], [1.538, 0.895, 7.253], [-0.008, 5.323, 7.805], [-1.53, 2.657, 7.866], [-3.078, 5.336, 7.867], [-6.143, 5.327, 7.878], [1.542, 2.671, 7.878], [-0.036, 5.306, 9.658], [-1.578, 2.684, 9.767], [-3.076, 5.282, 9.769], [-6.108, 5.316, 9.793], [1.549, 2.709, 9.793], [-3.119, 3.526, 10.343], [-0.013, 3.591, 10.427], [-1.51, 6.185, 10.429], [3.109, 3.534, 10.458], [1.538, 0.925, 10.458], [-3.026, 6.766, 12.191], [-0.277, 2.002, 12.197], [0.381, 5.561, 12.329], [-1.831, 4.276, 14.478], [1.86, 3.488, 14.496], [-5.288, 5.213, 14.497], [0.542, 5.652, 16.521], [-0.451, 2.112, 16.453], [-3.018, 6.56, 16.448], [-1.738, 4.336, 18.39], [1.837, 3.426, 18.434], [-5.344, 5.226, 18.431], [0.602, 5.692, 20.421], [-0.503, 2.124, 20.366], [-3.035, 6.512, 20.362]]}}, {"contact_face": "(111)", "contact_strains_percent": [-1.3, -1.3], "area_angstrom2": 24.6, "formula": "C23Mg5Si24Y6", "electron_barrier_eV": 2.1, "hole_barrier_eV": 1.03, "interface_energy_J_per_m2": 0.96, "rough_electron_barrier_at_the_opposite_face_eV": 1.03, "k_mesh": [6, 6, 1], "largest_force_eV_per_angstrom": 0.075, "relaxation_settled": true, "thickest_mixed_layer_angstrom": 0.2, "contact_atoms": 11, "contact_atoms_over_3.6_angstrom_from_the_semiconductors": 5, "structure_from_the_learned_potential": {"lattice_angstrom": [[4.614, 2.664, 0.0], [-4.614, 2.664, 0.0], [1.679, 1.152, 32.12]], "species": ["Y", "Mg", "Y", "C", "Si", "Si", "C", "C", "C", "Si", "Si", "Si", "Si", "Si", "C", "C", "C", "Si", "Si", "Si", "C", "C", "C", "Si", "Si", "Si", "C", "C", "C", "Si", "Si", "Si", "C", "C", "C", "Si", "Si", "Si", "C", "C", "C", "Si", "Si", "Si", "C", "C", "C", "Si", "Si", "Y", "C", "Mg", "Y", "Mg", "Y", "Mg", "Y", "Mg"], "cartesian_positions_angstrom": [[1.573, 3.91, -12.598], [-0.094, 1.243, -11.337], [-1.635, 3.974, -10.273], [-1.783, 1.181, -9.862], [1.076, 4.439, -9.892], [-1.564, 0.97, -7.997], [-3.043, 1.779, -7.143], [-1.549, 4.468, -7.38], [-0.018, 1.787, -7.286], [-3.144, 3.497, -7.861], [0.062, 3.592, -7.815], [-0.005, 1.776, -5.361], [1.55, 4.44, -5.302], [-1.544, 4.446, -5.388], [1.541, 0.902, -4.732], [-1.527, 0.877, -4.727], [-0.012, 3.553, -4.738], [1.538, 0.888, -2.832], [-1.538, 0.888, -2.832], [0.0, 3.552, -2.832], [-1.538, 2.664, -2.209], [0.0, 0.0, -2.209], [1.538, 2.664, -2.209], [-1.538, 2.664, -0.315], [0.0, 0.0, -0.315], [1.538, 2.664, -0.315], [1.538, 0.888, 0.315], [-1.538, 0.888, 0.315], [0.0, 3.552, 0.315], [1.538, 0.888, 2.203], [-1.538, 0.888, 2.203], [0.0, 3.552, 2.203], [0.0, 1.776, 2.826], [1.538, 4.44, 2.826], [-1.538, 4.44, 2.826], [-0.001, 1.773, 4.725], [1.538, 4.439, 4.726], [-1.537, 4.441, 4.726], [1.54, 0.888, 5.352], [-1.54, 0.89, 5.359], [-0.001, 3.546, 5.352], [1.545, 0.929, 7.25], [0.032, 3.519, 7.25], [3.038, 3.537, 7.268], [-4.614, 2.657, 7.806], [-1.542, 2.664, 7.863], [1.538, 2.661, 7.901], [0.057, 5.23, 9.648], [-1.589, 2.762, 9.759], [1.566, 2.626, 10.406], [-0.746, 1.311, 10.618], [0.086, 5.222, 12.203], [-1.376, 2.424, 12.794], [1.717, 2.397, 13.99], [0.172, 5.062, 15.27], [-1.364, 2.4, 16.205], [1.71, 2.407, 17.383], [0.194, 5.075, 18.542]]}, "structure_relaxed_in_r2scan": {"lattice_angstrom": [[4.614, 2.664, 0.0], [-4.614, 2.664, 0.0], [1.762, 1.181, 32.147]], "species": ["Y", "Mg", "Y", "C", "Si", "Si", "C", "C", "C", "Si", "Si", "Si", "Si", "Si", "C", "C", "C", "Si", "Si", "Si", "C", "C", "C", "Si", "Si", "Si", "C", "C", "C", "Si", "Si", "Si", "C", "C", "C", "Si", "Si", "Si", "C", "C", "C", "Si", "Si", "Si", "C", "C", "C", "Si", "Si", "Y", "C", "Mg", "Y", "Mg", "Y", "Mg", "Y", "Mg"], "cartesian_positions_angstrom": [[1.521, 3.88, -12.652], [-0.116, 1.232, -11.34], [-1.677, 3.955, -10.281], [-1.758, 1.163, -9.851], [1.074, 4.293, -9.949], [-1.552, 0.964, -7.985], [-3.044, 1.779, -7.156], [-1.54, 4.467, -7.357], [-0.01, 1.79, -7.279], [-3.136, 3.502, -7.879], [0.062, 3.584, -7.828], [-0.003, 1.776, -5.361], [1.55, 4.44, -5.312], [-1.541, 4.445, -5.383], [1.541, 0.899, -4.729], [-1.528, 0.881, -4.723], [-0.007, 3.553, -4.733], [1.538, 0.888, -2.832], [-1.538, 0.888, -2.832], [0.0, 3.552, -2.832], [-1.538, 2.664, -2.209], [0.0, 0.0, -2.209], [1.538, 2.664, -2.209], [-1.538, 2.664, -0.315], [0.0, 0.0, -0.315], [1.538, 2.664, -0.315], [1.538, 0.888, 0.315], [-1.538, 0.888, 0.315], [0.0, 3.552, 0.315], [1.538, 0.888, 2.203], [-1.538, 0.888, 2.203], [0.0, 3.552, 2.203], [0.0, 1.776, 2.826], [1.538, 4.44, 2.826], [-1.538, 4.44, 2.826], [-0.001, 1.775, 4.724], [1.538, 4.44, 4.725], [-1.537, 4.442, 4.726], [1.54, 0.89, 5.348], [-1.54, 0.893, 5.356], [-0.002, 3.548, 5.35], [1.543, 0.931, 7.243], [0.032, 3.526, 7.245], [3.036, 3.537, 7.258], [-4.616, 2.663, 7.799], [-1.543, 2.667, 7.859], [1.536, 2.662, 7.911], [0.055, 5.24, 9.634], [-1.59, 2.765, 9.74], [1.558, 2.624, 10.41], [-0.762, 1.313, 10.619], [0.07, 5.218, 12.196], [-1.384, 2.384, 12.784], [1.704, 2.375, 13.991], [0.166, 5.045, 15.252], [-1.37, 2.384, 16.193], [1.726, 2.393, 17.395], [0.209, 5.061, 18.505]]}}], "notes_on_the_results": {"notes": ["the search could add or remove atoms at the chemical potentials given, as if from a reservoir, and the interface energy includes what that gained; had the two crystals been their only source, with pure elements left over, the same cells would give 0.99 J/m², or less if those elements reacted in turn"]}, "run_times": ["structure search with the learned potential PET-MAD, 2 runs (58 to 102 atoms): 385 to 425 s each on 16 vCPUs (AMD EPYC, Intel Xeon).", "r²SCAN relaxation in our DFT code, 2 runs (58 to 102 atoms): 66 to 68 s each on 16 vCPUs (Intel Xeon).", "r²SCAN single point in our DFT code (102 atoms): 222 s on 16 vCPUs (Intel Xeon).", "r²SCAN single point in our DFT code (58 atoms): 46 s on 16 vCPUs (Intel Xeon)."]}